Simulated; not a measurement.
{"formula": "Ti3Pt", "space_group": "Pm-3n", "property": "electron–phonon coupling and superconductivity", "method": {"name": "An attempt at harmonic phonons and their coupling to the electrons by linear response in r²SCAN, without spin–orbit coupling, and then at the isotropic Eliashberg equations, with an assumed μ* of 0.13, the conventional value (arXiv:cond-mat/9604124), which we take at the phonons' root mean square energy", "program": "dft", "known_error": "In our tests on 39 superconductors it gave 0.3 to 5.5 times the measured transition temperature, and typically 1.3 times, on 20 its λ was typically 1.5 times the value inferred from experiment, and a few metals that hardly superconduct, or don't, got transitions of up to 12 K."}, "notes": ["Spin fluctuations are left out, and if they are strong here they would lower the transition, or remove it. Spin–orbit coupling is left out, which may matter with Pt."], "caution": "Some of these results are doubtful; see the notes after them.", "values": {"electron_phonon_coupling_lambda": null, "superconducting_temperature_K": null}, "structure": {"cell": {"a": 5.034}, "sites": [["Ti", "6c", 0.25, 0, 0.5], ["Pt", "2a", 0, 0, 0]], "relaxed_in": "r²SCAN", "starting_structure": "a measured one from the Crystallography Open Database"}, "measured": ["The measured superconducting critical temperature is 0.58 K (quoted by Alekseevskiĭ, Soviet Physics Uspekhi, 1968)."], "ground_state": {"method": "r²SCAN", "program": "dft", "energy_above_hull_meV_per_atom": 0, "magnetic_order": "ferrimagnetic", "kind_of_order_is_decided_in_this_method": false}, "notes_on_the_results": {"notes": ["No value is given. The ground state has moments, which a run in PBEsol didn't keep, and this calculation is of the crystal without them.", "The run's numbers follow all the same. They may be far off.", "The DFT code relaxed the crystal again in r²SCAN, where its volume is 0.7% smaller. Linear response gave its harmonic phonons and their coupling to the electrons, on a mesh that stands for a supercell 15 Å wide. The electrons' smearing of 0.4 eV, with which the phonons were calculated, can hide a weak charge-density wave. For the sums over the Fermi surface, the phonons and their coupling were interpolated onto a much denser mesh.", "Coupling: λ = 0.79, with 1.16 states per eV per atom at r²SCAN's Fermi level. The phonons that couple have a logarithmic mean of 17.6 meV and a root mean square of 21.0 meV, so λ⟨ω²⟩ = 350 meV². That product goes inversely as the mass of the atoms that move, so it weighs light atoms most, and compares the strength of scattering only between crystals of like masses. The highest phonon is 38.0 meV.", "Phonons under 18.9 meV give half of λ. By wavevector, the 45% of the zone that couples most strongly gives half. The three lowest of the 24 branches give 21%. By the atoms that move, Ti gives 0.58 and Pt gives 0.21.", "Transition: the isotropic Eliashberg equations give 7.1 K with an assumed repulsion of μ* = 0.13 at the phonons' root mean square energy, 9.2 K with 0.10 and 5.3 K with 0.16. McMillan's formula gives 7.6 K, and Allen and Dynes's 7.9 K.", "The anisotropic equations, which let the gap vary over the Fermi surface as it can in a clean crystal, and follow the density of states away from the Fermi level, give 7.5 K. At a quarter of that temperature, the middle 90% of the states at the Fermi level have gaps of 1.00 to 1.43 meV, a spread of 38% of their mean.", "The coupling makes the electrons 1 + λ = 1.79 times as heavy, and with that their heat capacity over the temperature is γ = 19.56 mJ/(mol K²) per formula unit. The bands alone give a plasma energy of E = 3.1 eV and a Fermi speed of v = 0.23 × 10⁶ m/s, in the mean over directions. Without defects, the London penetration depth is then ħc√(1 + λ)/E = 85 nm. Mitrović's fit gives a superconducting gap of Δ = 1.13 meV for the isotropic transition, and so a coherence length of ħv/(πΔ(1 + λ)) = 23.4 nm.", "With an eighth of the points on the mesh for the Fermi surface, λ comes out 8% higher, and the transition 1.6 K higher. That is usually mostly the coarser mesh's own error, and no error bar. The full mesh's density of states is within 3% of the converged one. The phonons' own mesh wasn't refined. The phonons were calculated directly at none of the wavevectors that would double the primitive cell, so an instability there could be missed.", "The remaining notes are on the crystal's structure and ground state.", "The magnetic order is undecided, since the lowest states are too close to rank with confidence. DFT often gives a metal weak moments that the real one lacks, so this one's may not be real."]}, "run_times": {"this_property": ["r²SCAN single point, 2 runs (8 atoms): 6 s (5×5×5 k-mesh) and 9 s (686 k-points) on 4 vCPUs (AMD EPYC).", "r²SCAN relaxation (8 atoms, 500 k-points, 5 steps): 11 s on 4 vCPUs (AMD EPYC).", "r²SCAN DFPT electron–phonon coupling with its ground state, Boltzmann resistivity and Eliashberg equations (8 atoms, 6×6×6 k-mesh, 3×3×3 q-mesh, 16×16×16 fine k- and q-mesh): 30 min on 60 vCPUs (Intel Xeon).", "Together these used 30 vCPU-hours."]}}